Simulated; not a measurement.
{"formula": "RbSr2Nb3O10", "space_group": "P4/mmm", "property": "effective masses", "method": {"name": "r²SCAN without spin–orbit coupling or phonons, as the bare bands' conductivity masses, averaged over each edge's carriers at 300 K", "program": "The DFT code and BoltzTraP2 26.3.1"}, "notes": ["A carrier's mass is the harmonic mean over directions.", "The distance to the next band is the least at one k-point, among the states within 0.1 eV of the edge.", "Values are capped at 50 mₑ. A heavier mass is only rough, and the interpolation's noise can make it far too light.", "The remaining notes are on the crystal's structure and ground state.", "The gap in r²SCAN is typically 20 to 30% too narrow, by our tests."], "caution": "Some of these results are doubtful; see the notes after them.", "structure": {"cell": {"a": 3.933, "c": 15.24}, "sites": [["Rb", "1a", 0, 0, 0], ["Sr", "2g", 0, 0, 0.3542], ["Nb", "1d", 0.5, 0.5, 0.5], ["Nb", "2h", 0.5, 0.5, 0.2134], ["O", "2e", 0, 0.5, 0.5], ["O", "2h", 0.5, 0.5, 0.0979], ["O", "2h", 0.5, 0.5, 0.372], ["O", "4i", 0, 0.5, 0.2406]], "relaxed_in": "r²SCAN", "starting_structure": "a measured one from the Crystallography Open Database"}, "values": {"electron_mass_mₑ": 0.45, "electron_masses_by_direction_mₑ": {"in the ab plane": 0.3, "along c": "over 50"}, "electron_density_of_states_mass_mₑ": 0.89, "effective_density_of_conduction_states_at_300_K_per_cm3": 2.1e+19, "conduction_bottom_at": "Z", "distance_to_the_next_conduction_band_eV": 0.5, "hole_mass_mₑ": 3.6, "hole_masses_by_direction_mₑ": {"in the ab plane": 2.4, "along c": "over 50"}, "hole_density_of_states_mass_mₑ": 8.1, "effective_density_of_valence_states_at_300_K_per_cm3": 5.8e+20, "valence_top_at": "A", "distance_to_the_next_valence_band_eV": 0.0}, "ground_state": {"method": "r²SCAN", "program": "dft", "energy_above_hull_meV_per_atom": 0, "magnetic_order": "none"}, "notes_on_the_results": {"notes": ["Electrons, whose edge lies at Z: 0.30 mₑ in the ab plane and over 100000 along c, with a harmonic mean of 0.45. Their density-of-states mass, with all bands and valleys, is 0.89 mₑ. At the edge's own wavevector, the next band lies 0.52 eV higher. Among the states within 0.1 eV of the edge, that vertical distance falls to about 0.50 eV.", "Holes, whose edge lies at A: 2.40 mₑ in the ab plane and 200 along c, with a harmonic mean of 3.58. Their density-of-states mass, with all bands and valleys, is 8.15 mₑ. Two bands meet at the edge."], "on_the_method": {"known_error": "We have no test on bands as narrow as its holes', whose masses depend strongly on the functional, and whose real carriers often hop as small polarons, while in our tests the electrons' masses of 12 semiconductors were 8% off HSE06's."}}, "run_times": {"this_property": ["r²SCAN single point with band energies, 2 runs (16 atoms, 36 k-points): 5 s (bands at 2 k-points) and 12 s (bands at 40 k-points) on 4 vCPUs (AMD EPYC).", "r²SCAN single point with band energies, 5 runs (16 atoms, 36 k-points): from 5 s (bands at 93 k-points) to 13 s (bands at 320 k-points) on 16 vCPUs (AMD EPYC), summing to 51 s.", "BoltzTraP2, band interpolation and Boltzmann transport (16 atoms, 6 bands, 523 irreducible k-points): 14 s on 4 vCPUs (AMD EPYC).", "Together these used 16 vCPU-minutes."]}}